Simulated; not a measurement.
{"series": "WF6* + Si* → WF5* + SiF*, on the clean faces of conductors", "what_changes": "the face", "about": "These values are gathered from the members' own records, and the series may have further members that aren't given here. A pair of members is compared in the methods that have both. The methods disagree on it if two put it in opposite orders, each by more than any stated margin, and it's otherwise too close to tell if one is within that margin. Signs are counted likewise. A percentage is null where the mean size is within the margin. Agreement between methods doesn't show that they're right.", "quantities": [{"quantity": "the reaction's energy, in eV", "methods_and_checks": ["Plane-wave PAW DFT. rev-vdW-DF2 made the structures and vibrations, from starts that learned potentials proposed, and r²SCAN+rVV10, optB88-vdW and RPBE are single points on those structures. optB88-vdW is close kin to rev-vdW-DF2, so their agreement shows little, and RPBE has no dispersion, so it binds large fragments too weakly. A star marks what is adsorbed. Each fragment is alone in its cell on a clean face, where a film that grows is crowded and rough. Energies are electronic, with no zero-point energy unless they say so. Against 9 binding energies of H, O and small molecules on Ru, Rh and Ir, derived from measurements, the mean absolute error was 0.33 eV (29% of the mean size) in rev-vdW-DF2, 0.49 (43%) in r²SCAN+rVV10, 0.33 (29%) in optB88-vdW and 0.29 (25%) in RPBE. In rev-vdW-DF2, all of them were too strong. RPBE's error is mostly that of NH₃ and two alkanes, which it binds too weakly or not at all. In rev-vdW-DF2, 7 differences between them of over 0.2 eV (0.61 on average) were 25% off, and 100% had the right sign. So rev-vdW-DF2 missed our pass mark (0.2 eV and 25%, with differences under 50% off and 85% right in sign). Trends between faces are barely tested. No measured case had a halogen, a precursor or a large ligand, or was on Mo or a compound. In all 26 whole reactions that were checked against tabulated enthalpies (of metal halides, carbonyls and RuO₄), all four methods put the way from the gaseous precursor to the film too far uphill, by a mean 1.6 to 1.9 eV a molecule (47% to 57% of the mean size). Their spread doesn't show this error, and how it's shared among the steps is unknown."], "members": [{"member": "W(110)", "note": "WF6* is taken as it lands from the gas, with no full bond from its W to the slab. A form with one may be much lower, and may be the one in which it lands on another face. ", "rev-vdW-DF2": -2.3, "r²SCAN+rVV10": -2.44, "optB88-vdW": -2.15, "RPBE": -2.02}, {"member": "tetragonal WSi₂(112)", "note": "WF6* is taken as it lands from the gas, with no full bond from its W to the slab. A form with one may be much lower, and may be the one in which it lands on another face. SiF* moves distant atoms of the slab by up to 0.41 Å, so its energy may include a change of the face itself.", "rev-vdW-DF2": -0.63, "r²SCAN+rVV10": -0.65, "optB88-vdW": -0.57, "RPBE": -0.4}], "agreement": {"margin": 0.05, "all methods but RPBE": {"on_each_member's_sign": {"agree": 2, "disagree": 0}, "on_each_pair's_order": {"agree": 1, "disagree": 0}}, "all methods": {"on_each_member's_sign": {"agree": 2, "disagree": 0}, "on_each_pair's_order": {"agree": 1, "disagree": 0}}, "r²SCAN+rVV10 against rev-vdW-DF2": {"on_each_member's_sign": {"agree": 2, "disagree": 0}, "on_each_pair's_order": {"agree": 1, "disagree": 0}, "mean_difference": -0.08, "mean_absolute_difference_as_percent_of_the_mean_size": 5.5, "mean_absolute_difference_in_changes_between_members_as_percent_of_their_mean_size": 7.2}, "optB88-vdW against rev-vdW-DF2": {"on_each_member's_sign": {"agree": 2, "disagree": 0}, "on_each_pair's_order": {"agree": 1, "disagree": 0}, "mean_difference": 0.105, "mean_absolute_difference_as_percent_of_the_mean_size": 7.2, "mean_absolute_difference_in_changes_between_members_as_percent_of_their_mean_size": 5.4}, "RPBE against rev-vdW-DF2": {"on_each_member's_sign": {"agree": 2, "disagree": 0}, "on_each_pair's_order": {"agree": 1, "disagree": 0}, "mean_difference": 0.255, "mean_absolute_difference_as_percent_of_the_mean_size": 17.4, "mean_absolute_difference_in_changes_between_members_as_percent_of_their_mean_size": 3.0}}}, {"quantity": "the barrier, as the rise from the reactants to the highest of them, the top and the products, in eV", "methods_and_checks": ["Plane-wave PAW DFT. rev-vdW-DF2 made the structures and vibrations, from starts that learned potentials proposed, and r²SCAN+rVV10, optB88-vdW and RPBE are single points on those structures. optB88-vdW is close kin to rev-vdW-DF2, so their agreement shows little, and RPBE has no dispersion, so it binds large fragments too weakly. A star marks what is adsorbed. Each fragment is alone in its cell on a clean face, where a film that grows is crowded and rough. Energies are electronic, with no zero-point energy unless they say so. Against 15 barriers of small molecules on Ru, Rh, Ir and NiAl, derived from measurements (three are those of functionals that match molecular beams, one of them RPBE), the mean absolute error was 0.41 eV (46% of the mean size) in rev-vdW-DF2, 0.50 (55%) in r²SCAN+rVV10, 0.35 (39%) in optB88-vdW and 0.16 (18%) in RPBE. On average rev-vdW-DF2 put the 7 from the gas 0.56 eV (77%) too low, the 5 splittings on the surface 0.29 eV (31%) too low and the 3 recombinations 0.28 eV (22%) too high. In rev-vdW-DF2, 29 differences between them of over 0.2 eV (0.87 on average) were 58% off, and 86% had the right sign. So rev-vdW-DF2 missed our pass mark (0.2 eV and 25%, with differences under 50% off and 85% right in sign). RPBE met it. Trends between faces are barely tested. No measured case had a halogen, a precursor or a large ligand, or was on Mo or a silicide. In all 26 whole reactions that were checked against tabulated enthalpies (of metal halides, carbonyls and RuO₄), all four methods put the way from the gaseous precursor to the film too far uphill, by a mean 1.6 to 1.9 eV a molecule (47% to 57% of the mean size). Their spread doesn't show this error, and how it's shared among the steps is unknown."], "members": [{"member": "W(110)", "note": "WF6* is taken as it lands from the gas, with no full bond from its W to the slab. A form with one may be much lower, and may be the one in which it lands on another face. ", "r²SCAN+rVV10": 0.83, "optB88-vdW": 0.71, "RPBE": 0.65}, {"member": "tetragonal WSi₂(112)", "note": "The reactants are still whole on both sides of this saddle, so it only changes how they're bound. WF6* is taken as it lands from the gas, with no full bond from its W to the slab. A form with one may be much lower, and may be the one in which it lands on another face. SiF* moves distant atoms of the slab by up to 0.41 Å, so its energy may include a change of the face itself.", "rev-vdW-DF2": 1.01, "r²SCAN+rVV10": 1.36, "optB88-vdW": 1.02, "RPBE": 0.99}]}]}